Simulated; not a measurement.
{"formula": "Ba3CaMo2O9", "space_group": "C2", "property": "dielectric response", "method": {"name": "r²SCAN+U (U = 2.7 eV on Mo) finite displacements for the vibrations and the Born charges, by forces and Berry phases, and HSE06 perturbation theory for the electronic permittivity, at 0 K, in its magnetic order", "program": "dft", "known_error": "In our tests of this method on magnetic insulators in which HSE06 gave a value, most of them with a U, the electronic permittivity was typically 5% from the measured one (12 crystals, whose mean errors reached 10%), and the static one typically 7% (15, many measured at room temperature, whose mean errors reached 21%), but no tested crystal had a moment on a 4d or 5d metal."}, "notes": ["Perturbation theory here doesn't take r²SCAN with spin, so the electronic permittivity is HSE06's, on the same structure.", "The indices and the reflectance, at normal incidence, hold well below the gap and above the vibrations, and the polarisability is by Clausius and Mossotti's relation. A single permittivity is a mean over directions, and the single index and the reflectance follow from the mean electronic permittivity. The principal indices are listed lowest first, and the birefringence is their spread.", "Tensors have x along a and y in the plane of a and b, and a Born tensor is that of the atom at its site's listed position, with a row for each direction of the field. An element's sites are numbered in the structure's order.", "The listed frequencies are harmonic, at Γ and transverse, with each degenerate set given once. Stability away from Γ wasn't calculated.", "The static permittivity is for a cell that keeps its shape, so it leaves out any part from a piezoelectric strain.", "The remaining notes are on the crystal's structure and ground state.", "The gap in r²SCAN+U may be too narrow, but a U on Mo or W can also open a gap in a crystal that is really a metal.", "r²SCAN+U can choose the wrong magnetic order, or give one to a crystal that really has none.", "A U can give moments to a compound with one d electron that really has none, as it does the metal SrVO₃, and VO₂, whose ions really pair.", "With a U, an order of the d orbitals can distort a crystal far more than it really does."], "caution": "Some of these results are doubtful; see the notes after them.", "values": {"static_permittivity": 30.2, "electronic_permittivity": 4.99, "ionic_permittivity": 25.2, "refractive_index": 2.23, "principal_refractive_indices": [2.203, 2.228, 2.273], "birefringence": 0.07, "reflectance_below_the_gap": 0.146, "electronic_polarisability_Å3_per_formula_unit": 29.6, "static_permittivity_tensor": [[31.4, 0, 0.7], [0, 32.6, 0], [0.7, 0, 26.6]], "electronic_permittivity_tensor": [[5.13, 0, -0.1], [0, 4.96, 0], [-0.1, 0, 4.89]], "born_charges_e": [{"site": "Ba1", "mean": 2.71, "tensor": [[3.04, 0, -0.07], [0, 3.21, 0], [0.05, 0, 1.9]]}, {"site": "Ba2", "mean": 2.8, "tensor": [[2.57, 0.09, 0.11], [0.05, 2.64, -0.12], [0.05, 0.1, 3.19]]}, {"site": "Ca", "mean": 3.31, "tensor": [[3.14, 0, 0.09], [0, 3.15, 0], [-0.01, 0, 3.65]]}, {"site": "Mo", "mean": 6.16, "tensor": [[6.32, -0.51, 0.01], [-0.55, 6.31, -1.03], [-0.1, -0.82, 5.85]]}, {"site": "O1", "mean": -2.7, "tensor": [[-4.2, 0, 1.74], [0, -1.6, 0], [1.22, 0, -2.31]]}, {"site": "O2", "mean": -2.59, "tensor": [[-2.16, -0.68, -0.65], [-0.6, -2.95, -0.91], [-0.61, -0.97, -2.66]]}, {"site": "O3", "mean": -2.76, "tensor": [[-2.29, 0.65, -0.46], [0.76, -3.31, 1.11], [-0.54, 1.09, -2.68]]}, {"site": "O4", "mean": -2.64, "tensor": [[-3.22, -0.09, 0.96], [0.04, -1.93, -0.17], [1.19, -0.07, -2.78]]}, {"site": "O5", "mean": -2.63, "tensor": [[-2.2, 0.94, -0.84], [0.89, -3.15, 1.35], [-0.62, 1.06, -2.53]]}], "infrared_active_frequencies_cm-1": [81, 87, 87, 89, 90, 94, 97, 106, 114, 120, 124, 130, 131, 135, 136, 202, 225, 244, 257, 267, 268, 274, 277, 284, 302, 310, 322, 334, 339, 361, 369, 391, 393, 493, 549, 567, 591, 604, 638, 644, 768, 809], "permittivity_that_each_adds": [0.1, 1.26, 0.01, 0.14, 1.95, 0.04, 0.24, 5.14, 3.61, 1.83, 0.59, 0.01, 0.01, 0.39, 0.07, 1.09, 0.25, 0.16, 1.69, 0.08, 0.84, 1.03, 0.02, 1.05, 0.71, 0.21, 0.37, 0.16, 0.15, 0.03, 0.05, 0.03, 0.0, 0.4, 0.32, 0.51, 0.06, 0.27, 0.03, 0.27, 0.05, 0.0], "other_optical_frequencies_cm-1": [], "highest_polar_longitudinal_frequency_cm-1": 809}, "structure": {"cell": {"a": 10.27, "b": 5.846, "c": 7.241, "beta": 90.74}, "sites": [["Ba", "2a", 0, 0, 0], ["Ba", "4c", 0.1671, 0.4936, 0.3319], ["Ca", "2b", 0, 0.996, 0.5], ["Mo", "4c", 0.1653, 0.4944, 0.8327], ["O", "2a", 0, 0.5008, 0], ["O", "4c", 0.0874, 0.263, 0.6848], ["O", "4c", 0.0919, 0.7333, 0.6954], ["O", "4c", 0.1796, 0.9895, 0.3193], ["O", "4c", 0.2452, 0.2808, 0.0043]], "relaxed_in": "r²SCAN+U (U = 2.7 eV on Mo)", "starting_structure": "a calculated one from the Alexandria database"}, "ground_state": {"method": "r²SCAN+U", "program": "dft", "energy_above_hull_meV_per_atom": 10, "magnetic_order": "antiferromagnetic"}, "notes_on_the_results": {"notes": ["Of the 25.2 that the ions add to the mean permittivity, 5.14 comes from the vibration at 106 cm⁻¹ (kinetic energy 43% Ba, 39% O and 15% Mo) and 3.61 from that at 114 cm⁻¹ (48% Ba, 38% O and 11% Mo). The lowest vibration that adds 0.1 or more is at 81 cm⁻¹ (88% Ba), and adds 0.10. The polar vibrations' mean frequency, weighted by what each adds and taken over inverse squares, is 129 cm⁻¹.", "The lowest optical vibration's kinetic energy is 88% Ba, and the highest one's 95% O.", "Where the gap without exact exchange is narrow or closed, as it is here, HSE06's electronic permittivity can be far off.", "For comparison, the crystal was relaxed again and calculated wholly in PBEsol, with a U of 4.38 eV on Mo. Its volume there is 2.3% smaller. Its gap on the k-mesh is then 0.88 eV. That gives a mean electronic permittivity of 5.91 and a static one of 37.0, with the lowest vibration at 64 cm⁻¹. That relaxation, and any run in PBEsol with phonons or Berry phases, count in this record's times, but not in its values.", "The remaining notes are on the crystal's structure and ground state.", "The crystal's relaxation began in space group P-3m1 with 15 atoms in the primitive cell, and didn't keep that symmetry."]}, "run_times": {"this_property": ["r²SCAN+U finite-difference Γ-point phonons with their ground state (30 atoms, 60 k-points, spin-polarised): 44 min on 16 vCPUs (Intel Xeon).", "r²SCAN+U single point with Berry-phase polarisation, 46 runs (30 atoms, 140 k-points, spin-polarised): 59 s to 5.4 min each on 16 vCPUs, summing to 2.2 h.", "HSE06 single point (30 atoms, 18 k-points, spin-polarised): 11 min on 16 vCPUs (Intel Xeon).", "HSE06 DFPT permittivity and Born charges with their ground state (30 atoms, 18 k-points, further k-points of its own for the field's response, spin-polarised): 17 min on 32 vCPUs (Intel Xeon).", "PBEsol+U single point, 2 runs (30 atoms, 24 k-points, spin-polarised): 32 to 37 s each on 4 vCPUs (AMD EPYC).", "PBEsol+U single point, 2 runs (30 atoms, spin-polarised): 25 s (90 k-points) and 32 s (128 k-points) on 16 vCPUs (AMD EPYC).", "PBEsol+U search for the lowest filling of the orbitals (30 atoms, 8 k-points, spin-polarised, light settings): 2.1 min on 4 vCPUs (AMD EPYC).", "PBEsol+U relaxation (30 atoms, 48 k-points, spin-polarised, 9 steps): 47 s on 16 vCPUs (AMD EPYC).", "PBEsol+U single point with band energies, 3 runs (30 atoms, 90 k-points, spin-polarised): from 42 s (bands at 20 k-points) to 91 s (bands at 119 k-points) on 16 vCPUs (AMD EPYC), summing to 3.0 min.", "PBEsol+U DFPT Γ-point phonons, permittivity and Born charges with their ground state (30 atoms, 60 k-points, further k-points of its own for the field's response, spin-polarised): 3.5 min on 16 vCPUs (AMD EPYC).", "PBEsol+U DFPT Γ-point phonons with their ground state (30 atoms, 224 k-points, spin-polarised): 30 min on 16 vCPUs (Intel Xeon).", "Together these used 69 vCPU-hours."]}}